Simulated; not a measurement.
{"formula": "CuMgInTe3", "space_group": "Cm", "property": "point defect", "of": {"defect": "N on Te's site", "site": ["Te", "2a", 0.8448, 0, 0.5957]}, "method": {"name": "HSE06 supercell at one k-point, with the atoms held where r²SCAN+rVV10 left them after a search in PBEsol, and corrected for its size", "program": "VASP 6.6.1, with our DFT code for the band gap and the permittivities, and pydefect 0.10.1 for the correction"}, "notes": ["Only the nearest neighbours are listed, so longer bonds may be left out.", "A shallow level's depth isn't the hybrid's own, since the model takes its mass and permittivity from the study in r²SCAN.", "The remaining notes are on the crystal's structure and ground state.", "r²SCAN+rVV10 puts Cu's and Ag's filled d levels too high, so such a compound's gap is typically 0.6 to 1.1 eV too narrow, and can close.", "With spin–orbit coupling a gap in r²SCAN+rVV10 is usually too narrow, so it needn't be nearer the real one than the gap without."], "structure": {"cell": {"a": 14.748, "b": 4.443, "c": 6.277, "beta": 115.18}, "sites": [["Cu", "2a", 0, 0, 0], ["Mg", "2a", 0.3384, 0, 0.3245], ["In", "2a", 0.6631, 0, 0.6373], ["Te", "2a", 0.1572, 0, 0.9131], ["Te", "2a", 0.4985, 0, 0.2042], ["Te", "2a", 0.8448, 0, 0.5957]], "relaxed_in": "r²SCAN+rVV10", "starting_structure": "a calculated one, made by putting other elements into a structure from the Materials Project or the Crystallography Open Database and relaxing it with the learned potential PET-OMat"}, "values": {"host_band_gap_eV": 1.42, "stable_charges": [0, -1], "transition_levels": [{"charges": "0/-1", "above_valence_band_eV": 0.05, "below_conduction_band_eV": 1.37, "kind": "shallow acceptor"}]}, "ground_state": {"method": "r²SCAN+rVV10", "program": "our DFT code", "energy_above_hull_meV_per_atom": 27, "magnetic_order": "none"}, "notes_on_the_results": {"notes": ["Charges from +1 to −1 were calculated, in a supercell of 48 atoms whose images lie 10.9 Å apart. There, at one mean-value k-point, away from Γ, VASP relaxed twelve defect structures with PBEsol, and then, with r²SCAN+rVV10, the best at each charge that the defect held. A relaxation stops, often at its first step in the second functional, once it is predicted to gain under 4 meV more in the first or 8 meV in the second, and that gain is counted. One that runs out of steps may have up to 50 meV left. The size correction (after Kumagai and Oba) uses a static permittivity of 10.5 to 11.0 by axis. Of three sites it is on the one that is lowest at a charge of −1, by 0.33 and 0.62 eV in PBEsol. Its other charges were started only there, and on another site its levels may differ.", "VASP then ran HSE06 on four of the defect's structures and on the perfect cell, with the atoms held. Those are the states that were stable in r²SCAN or might become so, and the hybrid hasn't tested any other charge. The valence-band top is the perfect cell's highest level, moved by r²SCAN's step from its k-point to the true top, and the gap of 1.4 eV is HSE06's by our DFT code. These values leave out spin–orbit coupling, which narrows the ground state's gap by 0.12 eV.", "As the Fermi level rises through the gap, the defect's charge goes from 0 to −1. (0/−1) is shallow: no deeper state of its hole was found, and a hydrogen-like model with a calculated band mass of 0.43 free-electron masses binds it by roughly 0.051 eV. No positive state was found to be stable in the gap.", "Counting from the valence-band top, the study from r²SCAN+rVV10's energies, in the same gap, has (0/−1) shallow, about 0.051 eV from the valence-band top by a hydrogen-like model.", "At a charge of −1, it has 1 Cu at 1.96 Å, 2 Mg at 2.03 Å and 1 In at 2.16 Å, where Te had 1 Cu at 2.60 Å, 2 Mg at 2.78 Å and 1 In at 2.80 Å, and one Cu atom has moved 0.8 Å towards the defect's site."], "on_the_method": {"known_error": "Only two deep acceptors' levels were checked, which were 0.06 and 0.13 eV deeper than measured."}}, "run_times": {"this_property": ["Our DFT code, r²SCAN single point, 2 runs (6 atoms): 12 s (48 k-points) and 22 s (192 k-points) on 4 vCPUs (AMD EPYC).", "Our DFT code, r²SCAN single point with band energies, 2 runs (6 atoms, 135 k-points): 18 s (bands at 22 k-points) and 35 s (bands at 164 k-points) on 4 vCPUs (AMD EPYC).", "Our DFT code, HSE06 single point with band energies (6 atoms, 72 k-points, bands at 3 k-points): 80 s on 16 vCPUs (AMD EPYC).", "Our DFT code, r²SCAN single point with band energies (6 atoms, 135 k-points, bands at 4 k-points): 12 s on 4 vCPUs (Intel Xeon 6975P-C).", "Our DFT code, r²SCAN DFPT Γ-point phonons, permittivity and Born charges with their ground state (6 atoms, 135 k-points, further k-points of its own for the field's response): 4.6 min on 4 vCPUs (Intel Xeon 6975P-C).", "pydefect, finite-size charge corrections, 16 runs: 1 to 3 s each on 4 vCPUs, summing to 35 s.", "Its runs, timed or not, include those on the perfect crystal, and the semilocal search for the defect's structures."]}}